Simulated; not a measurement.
{"formula": "PdAu4Zn", "space_group": "C2/m", "property": "orbital make-up of the electronic states", "method": {"name": "r²SCAN, with Löwdin's projections of the states", "program": "our DFT code", "known_error": "In our tests on 61 crystals, our DFT code and VASP agreed within 0.05 eV on a centre and 1 point on a share nine times in ten, but another choice of orbitals often changes a share by 10 to 60% of itself, and typically moves a centre by 0.1 eV, or by 0.3 for an early metal's d and 0.7 for a metal's p."}, "notes": ["Our DFT code projects the states on free atoms' orbitals, made orthogonal by Löwdin's method, and our own script averages over energy, so counts and shares are approximate.", "A shell's centre is the mean energy of the middle 80% of its filled states, over all its element's atoms, and its marks are the means around their 10% and 90% points. Its count includes its share of the bonds, so a formally empty shell has one too.", "In our tests against measurement (in arXiv:1505.05245 and arXiv:2007.11150), r²SCAN put the d states of Zn and Cd 1.6 to 3.2 eV too high.", "Energies are from the Fermi level, and states are counted down to −12 eV, or −17 for Zn 3d. A shell may have gaps between its marks, so its centre is a mean and needn't be a level. Weight in a distant band can pull a mark far out, and the centre too.", "Densities of states are of both spins, and are converged to about 5%, except beside narrow peaks and in dips. Those at the Fermi level are averaged over about 0.1 eV, so beside a steep edge they take in its tail.", "These states are calculated without spin–orbit coupling, which would split Au 5d."], "caution": "Some of these results are doubtful; see the notes after them.", "values": {"filled_shells": {"Pd 4d": {"electrons_per_atom": 9.5, "centre_eV": -2.47, "lower_mark_eV": -5.2, "upper_mark_eV": -1.2}, "Au 5d": {"electrons_per_atom": 9.8, "centre_eV": -4.54, "lower_mark_eV": -6.4, "upper_mark_eV": -2.4}, "Zn 3d": {"electrons_per_atom": 10.0, "centre_eV": -7.66, "lower_mark_eV": -7.9, "upper_mark_eV": -6.7}}, "states_at_the_fermi_level_per_eV_per_atom": 0.24, "mean_states_per_eV_per_atom_in_ranges_from_the_fermi_level": {"−1.5 to 0 eV": 0.46, "−0.3 to 0 eV": 0.25, "0 to 0.3 eV": 0.25, "0 to 1.5 eV": 0.28}, "shares_at_the_fermi_level_percent": {"Au 5d": 19, "Pd 4d": 16, "the rest": 65}, "states_at_the_fermi_level_per_eV_per_atom_of_its_element": {"Pd 4d": 0.23, "Au 5d": 0.07, "Zn 3d": 0.004}}, "structure": {"cell": {"a": 9.103, "b": 4.016, "c": 5.704, "beta": 108.9}, "sites": [["Pd", "2a", 0, 0, 0], ["Au", "4i", 0.3345, 0, 0.6676], ["Au", "4i", 0.3391, 0, 0.1742], ["Zn", "2c", 0, 0, 0.5]], "relaxed_in": "r²SCAN", "starting_structure": "a calculated one from the Alexandria database"}, "ground_state": {"method": "r²SCAN", "program": "our DFT code", "energy_above_hull_meV_per_atom": 32, "magnetic_order": "none"}, "notes_on_the_results": {"notes": ["Within 1.5 eV of the Fermi level the density of states, per eV and atom and averaged over about 0.1 eV, is highest (1.16) at the lower end of that range. Within 1.5 eV of the Fermi level it is lowest (0.24) at −0.05 eV.", "The rest of the states lies in shells that aren't named, such as most elements' outer s, or in no orbital, as between the atoms. At the Fermi level it is so large that the named shells are a poor description. Most metals' empty p shells aren't projected on, so their neighbours' counts and shares take in part of that weight."]}, "run_times": {"this_property": ["Our DFT code, r²SCAN single point with density of states (6 atoms, 700 k-points, 3,888-point k-mesh for the density of states): 28 s on 16 vCPUs (AMD EPYC)."]}}